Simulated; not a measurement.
{"formula": "CsRb2CdH5", "space_group": "I4/mcm", "property": "point defect", "of": {"defect": "Ba on Rb's site"}, "method": {"name": "DD-RSH-CAM supercell at one k-point, with the atoms held where r²SCAN left them after a search in PBEsol, and corrected for its size", "program": "VASP 6.6.1, with our DFT code for the band gap and the permittivities, and pydefect 0.10.1 for the correction", "known_error": "Seventeen donors' levels were 0.19 eV from measured ones on average, but the six deeper than 0.1 eV were 0.4 off and the worst 1.7."}, "notes": ["Charges from +1 to −1 were calculated, in a supercell of 72 atoms whose images lie 11.4 Å apart. There, at one mean-value k-point, away from Γ, VASP relaxed twelve defect structures with PBEsol, and then, with r²SCAN, the best at each charge that the defect held. A relaxation stops, often at its first step in the second functional, once it is predicted to gain under 4 meV more in the first or 8 meV in the second, and that gain is counted. One that runs out of steps may have up to 50 meV left. The size correction (after Kumagai and Oba) uses a static permittivity of 7.4 to 8.1 by axis.", "VASP then ran DD-RSH-CAM on four of the defect's structures and on the perfect cell, with the atoms held. Those are the states that were stable in r²SCAN or might become so, and the hybrid hasn't tested any other charge. The valence-band top is the perfect cell's highest level, moved by r²SCAN's step from its k-point to the true top, and the gap of 5.3 eV is DD-RSH-CAM's by our DFT code. DD-RSH-CAM's share of exact exchange falls from 100% at short range to 34% at long range, which is the inverse of the crystal's electronic permittivity, and is half way between at 0.4 Å.", "This Ba has its usual valence at a charge of +1, so at −1 the last electrons may be trapped on the host's atoms beside it. Only the nearest neighbours are listed, so longer bonds may be left out.", "The remaining notes are on the crystal's structure and ground state.", "The gap in r²SCAN is typically 20 to 30% too narrow, by our tests."], "caution": "Some of these results are doubtful; see the notes after them.", "structure": {"cell": {"a": 8.079, "c": 12.334}, "sites": [["Cs", "4a", 0, 0, 0.25], ["Rb", "8h", 0.1804, 0.6804, 0], ["Cd", "4b", 0, 0.5, 0.25], ["H", "4c", 0, 0, 0], ["H", "16l", 0.1269, 0.6269, 0.3413]], "relaxed_in": "r²SCAN", "starting_structure": "a calculated one from the Alexandria database"}, "values": {"host_band_gap_eV": 5.27, "stable_charges": [1, -1], "further_charges_may_be_stable": true, "transition_levels": [{"charges": "+1/-1", "above_valence_band_eV": 4.35, "below_conduction_band_eV": 0.92}]}, "ground_state": {"method": "r²SCAN", "program": "our DFT code", "energy_above_hull_meV_per_atom": 0, "magnetic_order": "none"}, "notes_on_the_results": {"notes": ["As the Fermi level rises through the gap, the defect's charge goes from +1 to −1. (+1/−1) lies 4.35 eV above the valence-band top and 0.92 eV below the conduction-band bottom. It takes more than one electron at once, but there the charge 0 lies 0.06 eV higher, so near that a negative U isn't shown.", "Counting from the valence-band top, the study from r²SCAN's energies, in HSE06's gap of 3.8 eV, has (+1/0) at 2.81 eV. That puts (+1/0) 0.98 eV below HSE06's conduction-band bottom. That study's energy at a charge of 0 isn't plain r²SCAN's, whose self-interaction tends to spread a carrier. The trapped electron's energy is taken from its orbital, as calculated in the same structure without that carrier. Not all of that study's levels are settled.", "At a charge of +1, it has 8 H at 2.69 to 2.87 Å, where Rb had 8 H at 2.95 to 3.19 Å. At a charge of −1, it has 8 H at 2.43 to 3.20 Å, where Rb had 8 H at 2.95 to 3.19 Å, and lies 0.4 Å off the site, and one H atom has moved 2.2 Å off its site.", "With self-interaction taken out, the study in r²SCAN traps an electron 0.98 eV from the conduction-band bottom, at a charge of 0. Methods can differ by half an eV or more on such a carrier, even on one structure.", "At a charge of −1 the extra electrons spread widely from each of the search's usual starting structures that settled in PBEsol, whose conduction band lies too low. So four distorted starting structures were relaxed again at a k-point where that band lies 0.38 eV higher. The lowest structure that kept those electrons localised was relaxed in r²SCAN at the usual k-point, and kept them there too.", "No starting structure put a second electron into the first one's distortion, so a state with two may lie lower than any here, which would deepen its level or add one."]}, "run_times": {"this_property": ["Our DFT code, r²SCAN DFPT permittivity and Born charges with their ground state (18 atoms, 3×3×3 k-mesh, further k-points of its own for the field's response): 22 s on 16 vCPUs (Intel Xeon).", "Our DFT code, RPA@r²SCAN dielectric matrix at one q-point with its ground state (18 atoms, 1 k-point, 1,679 empty bands, 150 eV screening cutoff): 40 s on 16 vCPUs (Intel Xeon).", "Our DFT code, DD-RSH-CAM single point (18 atoms, 16 k-points): 24 s on 16 vCPUs (Intel Xeon).", "Our DFT code, DD-RSH-CAM's screened stand-in single point with band energies (18 atoms, 16 k-points, bands at 1 k-point): 39 s on 16 vCPUs (Intel Xeon).", "Our DFT code, r²SCAN single point (18 atoms, 3×3×3 k-mesh): 7 s on 4 vCPUs (Intel Xeon).", "Our DFT code, HSE06 single point with band energies (18 atoms, 16 k-points, bands at 1 k-point): 44 s on 16 vCPUs (Intel Xeon).", "Our DFT code, r²SCAN single point with band energies (18 atoms, 75 k-points, bands at 4 k-points): 11 s on 4 vCPUs (Intel Xeon).", "Our DFT code, r²SCAN DFPT Γ-point phonons, permittivity and Born charges with their ground state (18 atoms, 3×3×3 k-mesh, further k-points of its own for the field's response): 42 s on 16 vCPUs (Intel Xeon).", "pydefect, finite-size charge corrections, 20 runs: 1 to 5 s each on 4 vCPUs, summing to 45 s.", "Its runs, timed or not, include those on the perfect crystal, and the semilocal search for the defect's structures."]}}